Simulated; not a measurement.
{"formula": "Ca2Rh3Si5", "space_group": "C2/c", "property": "relaxed structure and formation energy", "method": {"name": "r²SCAN", "program": "dft", "known_error": "On alloys and other crystals with few anions or none in our tests, it missed measured formation enthalpies by 0.05 eV per atom and volumes by 1.5% on average. Its competing phases and elements may have used any of our builds. Put on one zero, their energies agreed within 0.13 meV per atom in nine of ten, but about one magnetic run in fifty ended in another state."}, "notes": ["A learned potential took the relaxation's first steps, and DFT finished it. No distortion of lower symmetry was looked for, except any that an order of spins or orbitals brings, so the crystal may be unstable against one.", "The hull is built from a list of measured and predicted phases of these elements, in the same method. Most of those were relaxed by a learned potential and then loosely by DFT, which in a few left the potential's cell as it was.", "In our tests the cohesive energies of 22 transition metals missed by 0.4 eV per atom on average, and a compound carries its elements' errors in proportion.", "The states at the Fermi level are averaged over about 0.1 eV.", "A label such as Rh1 counts that element's sites, in the structure's order.", "The formation energy is relative to fcc Ca, fcc Rh and diamond Si.", "Our list of phases has no other structure of this formula, so none was compared."], "structure": {"cell": {"a": 11.103, "b": 12.073, "c": 5.599, "beta": 118.87}, "sites": [["Ca", "8f", 0.2315, 0.1353, 0.2386], ["Rh", "4e", 0, 0.5022, 0.25], ["Rh", "8f", 0.0975, 0.1411, 0.6165], ["Si", "4e", 0, 0.0056, 0.25], ["Si", "4e", 0, 0.2828, 0.25], ["Si", "4e", 0, 0.7104, 0.25], ["Si", "8f", 0.1625, 0.3983, 0.1623]], "relaxed_in": "r²SCAN", "before_relaxation": {"source": "a calculated one from the Alexandria database", "space_group": "C2/c", "cell": {"a": 11.172, "b": 12.125, "c": 5.638, "beta": 118.89}, "sites": [["Ca", "8f", 0.2318, 0.1351, 0.2391], ["Rh", "4e", 0, 0.5021, 0.25], ["Rh", "8f", 0.0976, 0.1413, 0.6167], ["Si", "4e", 0, 0.0061, 0.25], ["Si", "4e", 0, 0.2828, 0.25], ["Si", "4e", 0, 0.7098, 0.25], ["Si", "8f", 0.163, 0.398, 0.1627]]}}, "values": {"formation_energy_eV_per_atom": -0.843, "energy_above_hull_meV_per_atom": 7, "cohesive_energy_eV_per_atom": 5.23, "band_gap_eV": 0.0, "states_at_fermi_level_per_eV_per_atom": 0.28, "unenhanced_sommerfeld_coefficient_mJ_per_K2_per_mol_of_atoms": 0.65, "density_g_per_cm3": 5.35, "volume_Å3_per_atom": 16.43, "magnetic_order": "none", "dimensions_of_bonding": 3, "is_polar": false, "nearest_neighbours_Å": {"Rh–Si": 2.38, "Ca–Si": 3.0}, "neighbours": {"Ca": "10 Si at 3.00 to 3.28 Å and 6 Rh at 3.06 to 3.41 Å", "Rh1": "6 Si at 2.43 to 2.65 Å, 2 Rh at 2.80 Å and 4 Ca (2 at 3.36 and 2 at 3.41 Å)", "Rh2": "5 Si at 2.38 to 2.48 Å, 4 Ca at 3.06 to 3.21 Å and 1 Rh at 3.17 Å", "Si1": "4 Rh (2 at 2.38 and 2 at 2.43 Å), 2 Si at 2.80 Å and 4 Ca (2 at 3.04 and 2 at 3.19 Å)", "Si2": "3 Rh (2 at 2.48 and 1 at 2.65 Å), 4 Si (2 at 2.51 and 2 at 2.80 Å) and 4 Ca (2 at 3.13 and 2 at 3.15 Å)", "Si3": "3 Rh (2 at 2.39 and 1 at 2.51 Å), 4 Si (2 at 2.51 and 2 at 2.80 Å) and 4 Ca (2 at 3.09 and 2 at 3.28 Å)", "Si4": "3 Rh (1 at 2.38, 1 at 2.43 and 1 at 2.45 Å), 2 Si at 2.51 Å and 4 Ca at 3.00 to 3.25 Å"}, "shortest_distances_of_other_pairs_Å": {"Ca–Ca": 3.91}, "lowest_mixture_of_other_formulas": [{"formula": "CaRh2Si2", "space_group": "I4/mmm", "share_of_atoms": 0.5, "formation_energy_eV_per_atom": -1.046, "structure_is_from": "the Materials Project"}, {"formula": "CaRhSi2", "space_group": "P2_1/m", "share_of_atoms": 0.4, "formation_energy_eV_per_atom": -0.817, "structure_is_from": "Alexandria"}, {"formula": "Si", "share_of_atoms": 0.1}], "energy_above_that_mixture_meV_per_atom": 7}, "notes_on_the_results": {"notes": ["The relaxed crystal is itself among the listed phases, one from Alexandria.", "No lower state came from starting with parallel or opposed spins.", "It has no gap, as the valence and conduction bands overlap, by at least 0.42 eV."]}, "run_times": {"relaxation_and_ground_state": ["The learned potential PET-MAD, first guess at the structure, which DFT may not use (20 atoms): 10 s on 4 vCPUs (AMD EPYC).", "r²SCAN single point (20 atoms, 32 k-points, spin-polarised): 35 s on 4 vCPUs (Intel Xeon).", "r²SCAN single point, 11 runs (light settings): from 8 s (20 atoms, 144 k-points) to 48 s (40 atoms, 72 k-points, spin-polarised) on 16 vCPUs, summing to 4.2 min.", "r²SCAN relaxation, 3 runs (20 atoms): from 19 s to 28 s (both of those: 144 k-points, 6 steps) on 16 vCPUs, summing to 68 s.", "r²SCAN single point with band energies, 3 runs (20 atoms, 144 k-points): from 11 s (bands at 10 k-points) to 36 s (bands at 205 k-points) on 16 vCPUs, summing to 63 s.", "Together these used 1.7 vCPU-hours."]}}